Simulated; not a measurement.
{"formula": "K6Yb3P5S20", "space_group": "C2/c", "property": "a calculation that gave no result", "of": "relaxed structure and ground state", "method": {"name": "B3LYP", "program": "dft", "in_general": "The crystal is relaxed with density functional theory in a plane-wave PAW code, using B3LYP, a hybrid functional that was fitted to molecules, with a fifth of exact exchange, with spin. DFT starts from a learned potential's guess (PET-MAD or PET-OMat) where that lies near the starting structure, and from the starting structure too where the guess goes far. A few collinear magnetic orders are tried wherever a moment survives, and the relaxation keeps the starting symmetry unless such an order lowers it. All this is at 0 K, for perfectly ordered crystals, without zero-point energy, spin–orbit coupling, a Hubbard U or long-range dispersion forces. Here r²SCAN relaxes each crystal first and searches its magnetic orders. B3LYP then relaxes it again on a coarser k-mesh, and its energy is corrected to the usual mesh by the change that r²SCAN shows between the two. In HSE06, where we tested it, that leaves an error of about 2 meV per atom in an insulator, and up to 20 in a metal. Where both functionals give a crystal no moments and a gap of over 0.15 eV, and r²SCAN shows that the coarser mesh displaces its structure, that is corrected in the same way."}, "notes": ["Its times may leave out other runs that it had begun."], "structure": {"relaxed_in": null, "starting_structure": "a measured one from the Crystallography Open Database", "before_relaxation": {"space_group": "C2/c", "cell": {"a": 27.12, "b": 12.551, "c": 25.193, "beta": 118.94}, "sites": [["K", "8f", 0.0308, 0.1786, 0.0217], ["K", "8f", 0.0686, 0.2107, 0.2303], ["K", "8f", 0.0722, 0.2054, 0.732], ["K", "8f", 0.1682, 0.3326, 0.577], ["K", "8f", 0.1779, 0.4018, 0.3624], ["K", "8f", 0.2178, 0.2899, 0.0736], ["Yb", "8f", 0.0141, 0.4903, 0.8775], ["Yb", "8f", 0.125, 0.0062, 0.4374], ["Yb", "8f", 0.2327, 0.0302, 0.2434], ["P", "8f", 0.0674, 0.2624, 0.4078], ["P", "8f", 0.0831, 0.2621, 0.9056], ["P", "8f", 0.1267, 0.4623, 0.69], ["P", "8f", 0.1697, 0.0006, 0.5947], ["P", "8f", 0.1773, 0.0278, 0.3362], ["S", "8f", 0.021, 0.1267, 0.3848], ["S", "8f", 0.0341, 0.1338, 0.8969], ["S", "8f", 0.0454, 0.356, 0.4604], ["S", "8f", 0.0503, 0.3509, 0.332], ["S", "8f", 0.0505, 0.3483, 0.8263], ["S", "8f", 0.0679, 0.3733, 0.6204], ["S", "8f", 0.0821, 0.4445, 0.2177], ["S", "8f", 0.0863, 0.3658, 0.9706], ["S", "8f", 0.0935, 0.0479, 0.5278], ["S", "8f", 0.0951, 0.0302, 0.3158], ["S", "8f", 0.1503, 0.2248, 0.4515], ["S", "8f", 0.1599, 0.2024, 0.9277], ["S", "8f", 0.163, 0.1311, 0.1393], ["S", "8f", 0.1736, 0.4496, 0.1634], ["S", "8f", 0.1819, 0.3695, 0.7601], ["S", "8f", 0.1911, 0.1003, 0.7954], ["S", "8f", 0.1958, 0.1628, 0.3013], ["S", "8f", 0.2087, 0.1166, 0.6585], ["S", "8f", 0.2154, 0.0325, 0.0523], ["S", "8f", 0.2264, 0.0249, 0.4279]]}}, "notes_on_the_results": {"notes": ["For this cell, the hybrid's levels need more than 48 GiB of memory, and no run with more gave a result here."]}, "run_times": {"this_calculation": ["The learned potential PET-MAD, first guess at the structure, which DFT may not use (136 atoms): 44 s on 4 vCPUs (AMD EPYC).", "r²SCAN single point, with its SCF unconverged, 57 runs (136 atoms, spin-polarised): from 13 min to 1.8 h (both of those: 4 k-points, light settings) on 16 vCPUs, summing to 32 h.", "r²SCAN single point, with its SCF unconverged, 8 runs (136 atoms, spin-polarised): from 28 min (12 k-points) to 3.4 h (24 k-points) on 32 vCPUs, summing to 12 h.", "r²SCAN single point, 63 runs (136 atoms, spin-polarised): from 33 min to 4.6 h (both of those: 4 k-points, light settings) on 32 vCPUs, summing to 136 h.", "r²SCAN single point, 8 runs (136 atoms, 4 k-points, light settings): from 3.1 min to 38 min (spin-polarised) on 16 vCPUs, summing to 2.4 h.", "r²SCAN relaxation, with its SCF unconverged (136 atoms, 12 k-points, spin-polarised): 42 min on 32 vCPUs (Intel Xeon).", "r²SCAN relaxation, with its SCF unconverged (136 atoms, 3 k-points, spin-polarised): 17 min on 16 vCPUs (AMD EPYC).", "r²SCAN relaxation, 2 runs (136 atoms, spin-polarised): 3.8 h (3 k-points, 6 steps) and 8.8 h (12 k-points, 9 steps) on 32 vCPUs.", "r²SCAN single point, out of memory, 3 runs (136 atoms, spin-polarised): from 2 s to 6 s (both of those: 24 k-points) on 32 vCPUs (Intel Xeon), summing to 10 s.", "The DFT code, check of an input that wasn't run, unfinished, 4 runs: 77 s to 4.0 min each on 32 vCPUs, summing to 9.3 min.", "B3LYP single point, with its SCF unconverged (136 atoms, 3 k-points, spin-polarised): 33 min on 32 vCPUs (AMD EPYC).", "Together these used 5766 vCPU-hours."]}}